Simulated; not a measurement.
{"formula": "Si2CN4", "space_group": "Aea2", "property": "a dopant's or impurity's charge states, levels and formation energy", "of": {"defect": "K on Si's site"}, "series": ["Guests on Si's site in Si2CN4 (Aea2)", "K on Si's site in different crystals"], "results": {"r²SCAN": {"method": {"name": "r²SCAN supercell at one k-point, searched from several starting structures in PBEsol, corrected for its size, and set against HSE06's band edges, with the energies of the states that are stable or nearly so from a larger supercell of 168 atoms", "program": "VASP 6.6.1 for the supercells and the alignment of the band edges, and our DFT code for the host's permittivities, gap in HSE06 and competing phases, with our own scripts for the search, the relaxations and the size correction", "known_error": "As it's run here, against 16 measured levels of s and p elements on a site (12 in Si or Ge), this method was 0.09 eV off on average, or 7% of the gap (34% at worst), where guessing mid-gap is 31% off. That passed our mark. It gave no value for 2 more. The tests of the method as it's run here weren't blind: the calculation, and our rules for which values count, were refined after results on those cases had been seen, though nothing was fitted to them. Formation energies were checked only for 8 interstitial 3d metals in Si, and were 0.43 eV (16%) from measured ones on average, and mostly too low.", "formation_energies": "They are VASP's, all lowered by 0.04 eV, which is our DFT code's difference from it on single points at a charge of −3, each with its own elements. That is because VASP's PAW files here are lighter."}, "values": {"host_band_gap_in_HSE06_eV": 5.77, "stable_charges": [3, 1, -1, -2, -3], "transition_levels": [{"charges": "+3/+1", "above_valence_band_eV": 1.14, "below_conduction_band_eV": 4.64}, {"charges": "+1/-1", "above_valence_band_eV": 1.71, "below_conduction_band_eV": 4.06}, {"charges": "-1/-2", "above_valence_band_eV": 2.12, "below_conduction_band_eV": 3.66}, {"charges": "-2/-3", "above_valence_band_eV": 2.87, "below_conduction_band_eV": 2.91}], "formation_energy_with_fermi_level_at_valence_band_top_eV": {"+3": 2.69, "+2": 4.09, "+1": 4.96, "0": 6.84, "-1": 8.38, "-2": 10.49, "-3": 13.36}, "formation_energy_with_fermi_level_in_mid_gap_eV": 4.7, "growth_for_these_energies": {"chemical_potentials_from_elements_at_0_K_eV": {"K": -1.52, "Si": -2.98}, "in_equilibrium_with": ["the phases into which the crystal would decompose, in its place", "elemental C", "solid KC₂N₃ from the Materials Project", "solid Si₃N₄ from the Materials Project"]}, "unpaired_electrons": {"+3": 0, "+1": 2, "-1": 2, "-2": 1, "-3": 0}, "capture_of_a_carrier": {"charge_before": -2, "captures": "electron", "zero_phonon_line_eV": 2.9, "relaxation_energy_eV": 0.96, "mean_phonon_energy_meV": 100, "huang_rhys_factor": 9.6, "classical_barrier_to_nonradiative_capture_eV": 0.98, "emission_peak_if_radiative_eV": 1.94, "emission_width_at_300_K_eV": 0.75}}, "bader_charges": {"method": "Bader's partition of r²SCAN's density in our DFT code, on VASP's structures and spins, in units of e. They are usually much smaller than formal charges.", "by_the_cell's_charge": {"+3": {"guest": 0.87, "atom_that_it_replaces": 3.25, "nearest_neighbours": [{"element": "C", "count": 3, "mean_charge": 1.9, "in_the_perfect_crystal": 1.94}, {"element": "N", "count": 8, "mean_charge": -1.92, "in_the_perfect_crystal": -1.96}]}, "+1": {"guest": 0.86, "atom_that_it_replaces": 3.25, "nearest_neighbours": [{"element": "Si", "count": 1, "mean_charge": 3.23, "in_the_perfect_crystal": 3.25}, {"element": "C", "count": 3, "mean_charge": 1.84, "in_the_perfect_crystal": 1.94}, {"element": "N", "count": 8, "mean_charge": -1.77, "in_the_perfect_crystal": -2.03}]}, "−1": {"guest": 0.85, "atom_that_it_replaces": 3.25, "nearest_neighbours": [{"element": "C", "count": 1, "mean_charge": 1.59, "in_the_perfect_crystal": 1.94}, {"element": "N", "count": 7, "mean_charge": -1.8, "in_the_perfect_crystal": -2.07}]}, "−2": {"guest": 0.84, "atom_that_it_replaces": 3.25, "nearest_neighbours": [{"element": "C", "count": 1, "mean_charge": 1.54, "in_the_perfect_crystal": 1.94}, {"element": "N", "count": 4, "mean_charge": -1.95, "in_the_perfect_crystal": -2.11}]}, "−3": {"guest": 0.83, "atom_that_it_replaces": 3.25, "nearest_neighbours": [{"element": "C", "count": 1, "mean_charge": 1.54, "in_the_perfect_crystal": 1.94}, {"element": "N", "count": 5, "mean_charge": -2.04, "in_the_perfect_crystal": -2.17}]}}}, "second_code": {"method": "Our DFT code repeated the stable states in r²SCAN as single points on VASP's structures and spins, with its own PAW files and its own energies of the elements. It then searched each for a lower electronic state, with the spin free and the atoms held. The structures, the band edges, any change in a larger supercell and any hydrogen-like estimate are taken from the first calculation, so those aren't checked.", "levels_above_valence_band": {"(+3/+1)": {"VASP_eV": 1.14, "dft_eV": 1.2, "difference_as_percent_of_the_gap": 1.1}, "(+1/−1)": {"VASP_eV": 1.71, "dft_eV": 1.71, "difference_as_percent_of_the_gap": -0.1}, "(−1/−2)": {"VASP_eV": 2.12, "dft_eV": 2.09, "difference_as_percent_of_the_gap": -0.4}, "(−2/−3)": {"VASP_eV": 2.87, "dft_eV": 2.82, "difference_as_percent_of_the_gap": -0.8}}, "formation_energy_from_the_elements_in_mid_gap": {"VASP_eV": 6.2, "dft_eV": 6.16, "difference_as_percent": -0.7}, "search_by_charge": {"+3": "It found no state more than 0.05 eV lower.", "+1": "It found no state more than 0.05 eV lower.", "−1": "It found no state more than 0.05 eV lower.", "−2": "It found no state more than 0.05 eV lower.", "−3": "It found no state more than 0.05 eV lower."}}, "g0w0": {"method": "Our DFT code ran G₀W₀ from r²SCAN, without spin–orbit coupling, on the host's own cell, with a k-mesh of 3×3×3, and on the defect's closed shells, with the supercell's 84 sites and one k-point. A closed shell's quasiparticle gives the level with the atoms held, and our own code corrects that for the cell's size, taking its charge as a point. VASP's energy of the relaxation that follows is added where an electron leaves, and subtracted where one arrives. A level that takes several electrons at once is the mean of its steps. These levels weren't converged in the cell's size or checked against measurements, and a d or f level can depend strongly on the functional from which G₀W₀ starts.", "host's_gap_eV": 7.07, "levels": {"(−2/−3)": {"r²SCAN's_level_as_percent_of_HSE06's_gap": 50, "G₀W₀'s_level_above_its_valence_band_eV": 3.09, "as_percent_of_its_gap": 44, "steps": [{"from_charge": -3, "to_charge": -2, "G₀W₀'s_level_with_the_atoms_held_eV": 2.47, "r²SCAN's_relaxation_energy_eV": 0.55, "change_in_a_larger_supercell_eV": 0.07}]}}}}, "HSE06": {"method": {"name": "HSE06 supercell at one k-point, with the atoms relaxed from where r²SCAN left them after a search in PBEsol, and also from where the other hybrid did, and corrected for its size, with r²SCAN's changes of energy in a larger supercell of 168 atoms", "program": "Our DFT code, after the semilocal runs in VASP 6.6.1, with our own scripts for the search, the relaxations and the size correction", "known_error": "As it's run here, against 18 measured levels of s and p elements on a site (13 in Si or Ge), this method was 0.08 eV off on average, or 9% of the gap (36% at worst), and mostly too high, where guessing mid-gap is 32% off. That passed our mark. The tests of the method as it's run here weren't blind: the calculation, and our rules for which values count, were refined after results on those cases had been seen, though nothing was fitted to them."}, "values": {"host_band_gap_eV": 5.78, "stable_charges": [3, 1, -1, -2, -3], "transition_levels": [{"charges": "+3/+1", "above_valence_band_eV": 1.29, "below_conduction_band_eV": 4.49}, {"charges": "+1/-1", "above_valence_band_eV": 1.77, "below_conduction_band_eV": 4.01}, {"charges": "-1/-2", "above_valence_band_eV": 1.95, "below_conduction_band_eV": 3.83}, {"charges": "-2/-3", "above_valence_band_eV": 2.73, "below_conduction_band_eV": 3.05}], "capture_of_a_carrier": {"charge_before": -2, "captures": "electron", "zero_phonon_line_eV": 3.05, "relaxation_energy_eV": 1.09, "mean_phonon_energy_meV": 101, "huang_rhys_factor": 10.7, "classical_barrier_to_nonradiative_capture_eV": 0.88, "emission_peak_if_radiative_eV": 1.96, "emission_width_at_300_K_eV": 0.8}}}, "DD-RSH-CAM": {"method": {"name": "DD-RSH-CAM supercell at one k-point, with the atoms relaxed from where r²SCAN left them after a search in PBEsol, and also from where the other hybrid did, and corrected for its size, with r²SCAN's changes of energy in a larger supercell of 168 atoms", "program": "Our DFT code, after the semilocal runs in VASP 6.6.1, with our own scripts for the search, the relaxations and the size correction", "known_error": "As it's run here, against 16 measured levels of s and p elements on a site (13 in Si or Ge), this method was 0.10 eV off on average, or 10% of the gap (42% at worst), and mostly too high, where guessing mid-gap is 31% off. That passed our mark. It gave no value for 2 more. The tests of the method as it's run here weren't blind: the calculation, and our rules for which values count, were refined after results on those cases had been seen, though nothing was fitted to them."}, "values": {"host_band_gap_eV": 7.46, "stable_charges": [3, 1, 0, -1, -2, -3], "transition_levels": [{"charges": "+3/+1", "above_valence_band_eV": 1.91, "below_conduction_band_eV": 5.55}, {"charges": "+1/0", "above_valence_band_eV": 2.37, "below_conduction_band_eV": 5.08}, {"charges": "0/-1", "above_valence_band_eV": 2.44, "below_conduction_band_eV": 5.02}, {"charges": "-1/-2", "above_valence_band_eV": 3.02, "below_conduction_band_eV": 4.43}, {"charges": "-2/-3", "above_valence_band_eV": 3.81, "below_conduction_band_eV": 3.65}], "capture_of_a_carrier": {"charge_before": -3, "captures": "hole", "zero_phonon_line_eV": 3.81, "relaxation_energy_eV": 1.03, "mean_phonon_energy_meV": 107, "huang_rhys_factor": null, "classical_barrier_to_nonradiative_capture_eV": 1.89, "emission_peak_if_radiative_eV": 2.79, "emission_width_at_300_K_eV": 0.79}}}}, "agreement": "The functionals r²SCAN, HSE06 and DD-RSH-CAM agree that this defect can turn positive (a donor level) or negative (an acceptor level), but not on its charges: in r²SCAN and HSE06 it is stable at a charge of +3, +1, −1, −2 and −3; in DD-RSH-CAM at +3, +1, 0, −1, −2 and −3. A level counts here however deep it is, and needn't dope the crystal. Of the levels that can be compared, (+3/+1) differs most: r²SCAN, HSE06 and DD-RSH-CAM put it 20%, 22% and 26% of the way up their gaps, and differ by 6% of the gap. These results aren't independent: the hybrids start from r²SCAN's structures and spins, or from each other's, and try no other charge, and r²SCAN takes HSE06's band edges. At a charge of +1 their spins differ, with a net moment of 2 μB in r²SCAN, 0 μB in HSE06 and 0 μB in DD-RSH-CAM.", "formation_energy_from_the_elements_in_mid_gap": {"about": "The guest comes from its element at 0 K, and any atom that it replaces returns to its own, so no compound limits their chemical potentials. The Fermi level is in the middle of HSE06's gap, and each method has its own lowest charge there. The elements have r²SCAN's structures and magnetic orders in each method, but for weak moments and moves worth under 0.05 eV, and any change that r²SCAN found in a larger supercell is added in each, except as the notes on HSE06 say. Unless it's noted otherwise, the r²SCAN and rev-vdW-DF2 values are VASP's, shifted by our DFT code's difference from it on single points in r²SCAN. The HSE06 value comes from the same code and supercells as its levels, with no dispersion forces. The rev-vdW-DF2 value comes from single points in VASP on r²SCAN's structures and spins, at each charge within 0.5 eV of the lowest in r²SCAN. HSE06's and rev-vdW-DF2's formation energies haven't been checked against measurements.", "r²SCAN": {"program": "VASP, shifted towards our DFT code", "charge": -3, "energy_eV": 6.16}, "HSE06": {"program": "our DFT code", "charge": -3, "energy_eV": 6.53, "by_charge_with_fermi_level_at_valence_band_top_eV": {"+3": 4.39, "+1": 6.98, "−1": 10.51, "−2": 12.47, "−3": 15.2}}, "rev-vdW-DF2": {"program": "VASP, shifted towards our DFT code", "charge": -3, "energy_eV": 5.5}, "agreement": {"on_the_sign": "they agree", "spread_eV": 1.03, "spread_as_percent_of_the_mean_size": 17}}, "explaining_quantities": {"about": "These are for the first supercell, and the charges that came out stable, except those whose energy is only an estimate. Each functional relaxes from the last one's structure, and stops once it's predicted to gain under 8 meV more (16 in r²SCAN, after its first step), so distances may be a few hundredths of an Å off its own minimum, or still the last one's. One k-point can split bonds that should be equal, by as much as 6% for a soft centre in a narrow gap, and so a splitting of that size doesn't show a real distortion. A guest's move off its site may be false too. Orbitals are Kohn–Sham ones at the supercell's one k-point, which misses the band edges, and count from that functional's own valence-band top with no correction for the cell's charge, so they aren't transition levels. The nearest atoms needn't all be bonded.", "host_band_edges_on_r²SCAN's_structure_with_the_mean_potentials_aligned": {"r²SCAN": {"valence_band_top_eV": 0.0, "conduction_band_bottom_eV": 4.94}, "HSE06": {"valence_band_top_eV": -0.61, "conduction_band_bottom_eV": 5.17}}, "host_static_permittivity_in_r²SCAN_principal_values": [5.0, 5.1, 8.9], "r²SCAN": {"moments_and_shares": "within VASP's atomic spheres", "nearest_atoms_of_the_replaced_atom_Å": {"N": [1.69, 1.72, 1.73, 1.73]}, "by_charge": {"+3": {"nearest_atoms_Å": {"N": [2.68, 2.76, 2.84, 3.02, 3.03, 3.14, 3.16, 3.21], "C": [2.72, 2.79, 3.07, 3.28]}, "guest_off_its_site_Å": 3.93, "largest_move_of_a_host_atom_Å": 1.75, "the_cell's_moment_μB": 0, "highest_filled_orbital": {"eV": 0.21, "percent_on_the_guest": 0}, "lowest_empty_orbital": {"eV": 2.67, "percent_on_the_guest": 0}}, "+1": {"nearest_atoms_Å": {"N": [2.72, 2.81, 2.85, 2.87, 3.01, 3.1, 3.26, 3.3], "C": [2.82, 2.93, 3.31], "Si": [3.13]}, "guest_off_its_site_Å": 2.65, "largest_move_of_a_host_atom_Å": 1.6, "the_cell's_moment_μB": 2, "moment_on_the_guest_μB": 0.0, "highest_filled_orbital": {"eV": 0.48, "percent_on_the_guest": 1}, "lowest_empty_orbital": {"eV": 0.69, "percent_on_the_guest": 1}}, "-1": {"nearest_atoms_Å": {"N": [2.56, 2.68, 2.71, 2.94, 3.09, 3.09, 3.11], "C": [2.66]}, "guest_off_its_site_Å": 1.67, "largest_move_of_a_host_atom_Å": 2.22, "the_cell's_moment_μB": 2, "moment_on_the_guest_μB": 0.0, "highest_filled_orbital": {"eV": 0.81, "percent_on_the_guest": 0}, "lowest_empty_orbital": {"eV": 0.92, "percent_on_the_guest": 1}}, "-2": {"nearest_atoms_Å": {"N": [2.54, 2.76, 2.8, 2.84, 3.11, 3.17], "C": [2.63]}, "guest_off_its_site_Å": 1.61, "largest_move_of_a_host_atom_Å": 2.28, "the_cell's_moment_μB": 1, "moment_on_the_guest_μB": 0.0, "highest_filled_orbital": {"eV": 0.91, "percent_on_the_guest": 0}, "lowest_empty_orbital": {"eV": 1.32, "percent_on_the_guest": 0}}, "-3": {"nearest_atoms_Å": {"N": [2.5, 2.74, 2.78, 2.8, 2.86], "C": [2.64]}, "guest_off_its_site_Å": 1.37, "largest_move_of_a_host_atom_Å": 2.33, "the_cell's_moment_μB": 0, "highest_filled_orbital": {"eV": 0.88, "percent_on_the_guest": 0}, "lowest_empty_orbital": {"eV": 5.11, "percent_on_the_guest": 0}}}}, "HSE06": {"moments_and_shares": "Hirshfeld's and Voronoi's, in our DFT code", "nearest_atoms_of_the_replaced_atom_Å": {"N": [1.69, 1.72, 1.73, 1.73]}, "by_charge": {"+3": {"nearest_atoms_Å": {"N": [2.68, 2.75, 2.82, 3.03, 3.05, 3.12, 3.2, 3.21], "C": [2.71, 2.79, 3.11, 3.24]}, "guest_off_its_site_Å": 3.89, "largest_move_of_a_host_atom_Å": 1.76, "the_cell's_moment_μB": 0, "highest_filled_orbital": {"eV": 0.23, "percent_on_the_guest": 0}, "lowest_empty_orbital": {"eV": 3.85, "percent_on_the_guest": 0}}, "+1": {"nearest_atoms_Å": {"N": [2.71, 2.77, 2.81, 2.97, 3.07, 3.25, 3.26], "C": [2.85, 2.87, 3.11, 3.22], "Si": [3.25]}, "guest_off_its_site_Å": 2.99, "largest_move_of_a_host_atom_Å": 1.48, "the_cell's_moment_μB": 0, "highest_filled_orbital": {"eV": 0.49, "percent_on_the_guest": 1}, "lowest_empty_orbital": {"eV": 2.01, "percent_on_the_guest": 1}}, "-1": {"nearest_atoms_Å": {"N": [2.62, 2.7, 2.73, 2.9, 3.06, 3.19, 3.2], "C": [2.62]}, "guest_off_its_site_Å": 1.72, "largest_move_of_a_host_atom_Å": 2.2, "the_cell's_moment_μB": 2, "moment_on_the_guest_μB": 0.01, "highest_filled_orbital": {"eV": 0.93, "percent_on_the_guest": 0}, "lowest_empty_orbital": {"eV": 1.97, "percent_on_the_guest": 1}}, "-2": {"nearest_atoms_Å": {"N": [2.53, 2.76, 2.79, 2.83, 3.12], "C": [2.63]}, "guest_off_its_site_Å": 1.61, "largest_move_of_a_host_atom_Å": 2.26, "the_cell's_moment_μB": 1, "moment_on_the_guest_μB": 0.0, "highest_filled_orbital": {"eV": 0.9, "percent_on_the_guest": 0}, "lowest_empty_orbital": {"eV": 2.27, "percent_on_the_guest": 0}}, "-3": {"nearest_atoms_Å": {"N": [2.5, 2.72, 2.75, 2.77, 2.88], "C": [2.63]}, "guest_off_its_site_Å": 1.34, "largest_move_of_a_host_atom_Å": 2.32, "the_cell's_moment_μB": 0, "highest_filled_orbital": {"eV": 0.86, "percent_on_the_guest": 0}, "lowest_empty_orbital": {"eV": 6.0, "percent_on_the_guest": 0}}}}, "DD-RSH-CAM": {"moments_and_shares": "Hirshfeld's and Voronoi's, in our DFT code", "nearest_atoms_of_the_replaced_atom_Å": {"N": [1.69, 1.72, 1.73, 1.73]}, "by_charge": {"+3": {"nearest_atoms_Å": {"N": [2.68, 2.74, 2.8, 3.03, 3.05, 3.11, 3.17, 3.31], "C": [2.71, 2.77, 3.16, 3.17]}, "guest_off_its_site_Å": 3.81, "largest_move_of_a_host_atom_Å": 1.77, "the_cell's_moment_μB": 0, "highest_filled_orbital": {"eV": 0.22, "percent_on_the_guest": 0}, "lowest_empty_orbital": {"eV": 5.64, "percent_on_the_guest": 0}}, "+1": {"nearest_atoms_Å": {"N": [2.73, 2.75, 2.82, 3.0, 3.04, 3.16, 3.32], "C": [2.81, 2.9, 3.09, 3.15], "Si": [3.28]}, "guest_off_its_site_Å": 3.05, "largest_move_of_a_host_atom_Å": 1.46, "the_cell's_moment_μB": 0, "highest_filled_orbital": {"eV": 0.51, "percent_on_the_guest": 1}, "lowest_empty_orbital": {"eV": 4.19, "percent_on_the_guest": 1}}, "0": {"nearest_atoms_Å": {"N": [2.58, 2.7, 2.89, 2.89, 3.13, 3.14, 3.16], "C": [2.73]}, "guest_off_its_site_Å": 1.62, "largest_move_of_a_host_atom_Å": 2.22, "the_cell's_moment_μB": 3, "moment_on_the_guest_μB": 0.01, "highest_filled_orbital": {"eV": 0.5, "percent_on_the_guest": 1}, "lowest_empty_orbital": {"eV": 3.42, "percent_on_the_guest": 0}}, "-1": {"nearest_atoms_Å": {"C": [2.62], "N": [2.64, 2.74, 2.77, 2.82, 3.13, 3.2, 3.21]}, "guest_off_its_site_Å": 1.67, "largest_move_of_a_host_atom_Å": 2.2, "the_cell's_moment_μB": 2, "moment_on_the_guest_μB": 0.01, "highest_filled_orbital": {"eV": 0.97, "percent_on_the_guest": 0}, "lowest_empty_orbital": {"eV": 4.05, "percent_on_the_guest": 1}}, "-2": {"nearest_atoms_Å": {"N": [2.52, 2.74, 2.81, 2.83, 3.09], "C": [2.63]}, "guest_off_its_site_Å": 1.54, "largest_move_of_a_host_atom_Å": 2.25, "the_cell's_moment_μB": 1, "moment_on_the_guest_μB": 0.0, "highest_filled_orbital": {"eV": 0.94, "percent_on_the_guest": 0}, "lowest_empty_orbital": {"eV": 4.43, "percent_on_the_guest": 0}}, "-3": {"nearest_atoms_Å": {"N": [2.49, 2.7, 2.72, 2.77, 2.94], "C": [2.66]}, "guest_off_its_site_Å": 1.27, "largest_move_of_a_host_atom_Å": 2.31, "the_cell's_moment_μB": 0, "highest_filled_orbital": {"eV": 0.9, "percent_on_the_guest": 0}, "lowest_empty_orbital": {"eV": 7.68, "percent_on_the_guest": 0}}}}}, "structure": {"host": {"relaxed_in": "r²SCAN", "relaxed_by": "our DFT code", "cell": {"a": 5.467, "b": 13.926, "c": 4.85}, "sites": [["Si", "8b", 0.097, 0.2023, 0], ["C", "4a", 0, 0, 0.0491], ["N", "8b", 0.0282, 0.0856, 0.0553], ["N", "8b", 0.1257, 0.228, 0.6543]], "starting_structure": "a calculated one from the Materials Project"}, "defect_in_r²SCAN": {"supercell_vectors_Å": [[10.935, 0.0, 0.0], [5.467, -6.963, -7.274], [5.467, 6.963, -7.274]], "the_16_nearest_atoms_from_the_guest_by_charge_Å": {"+3": [["N", -0.41, 0.89, -2.5], ["C", -0.34, -0.12, 2.69], ["N", 2.53, -1.09, 0.16], ["C", -0.43, -0.31, -2.74], ["N", -0.53, 1.07, 2.57], ["N", -2.85, 0.99, 0.16], ["N", -0.12, -1.31, 2.73], ["C", -3.07, -0.2, 0.04], ["N", -0.93, 2.96, 0.48], ["N", 0.35, -3.1, 0.53], ["N", -0.45, -1.51, -2.8], ["C", 3.21, -0.15, 0.62], ["Si", 1.93, -2.74, -0.22], ["N", -3.19, -1.39, -0.02], ["Si", -0.87, 2.71, 2.21], ["Si", -2.49, 2.59, -0.24]], "+1": [["N", -2.59, 0.24, 0.81], ["N", 2.66, 0.19, 0.89], ["C", 0.36, -0.78, -2.69], ["N", 0.17, -1.87, -2.15], ["N", 0.92, 2.3, 1.45], ["C", -2.61, -0.96, 0.92], ["N", -0.52, 2.82, -0.91], ["N", 0.31, 0.41, -3.05], ["Si", 2.41, 1.88, 0.67], ["N", 0.46, 0.21, 3.22], ["N", 2.32, 2.13, -1.0], ["C", 3.03, -0.97, 0.92], ["Si", -0.32, 3.27, 0.69], ["N", -2.54, -2.16, 1.05], ["C", 0.2, -0.96, 3.37], ["Si", -3.03, 1.89, 0.67]], "-1": [["N", 0.9, 1.92, -1.44], ["C", 0.2, -1.93, 1.81], ["N", -0.51, 2.33, 1.21], ["N", 0.16, -2.61, 0.74], ["N", 0.22, -1.14, 2.7], ["N", -2.6, -0.15, -1.67], ["N", 2.61, -0.23, -1.65], ["N", 2.36, 1.64, 1.18], ["N", -1.85, 2.44, -1.25], ["C", -2.53, -1.36, -1.73], ["Si", -1.94, 2.77, 0.45], ["Si", 2.4, 1.43, -1.98], ["Si", -0.34, 2.86, -2.0], ["C", 2.92, -1.4, -1.75], ["N", -3.21, 1.81, 1.18], ["Si", -0.29, 2.69, 2.81]], "-2": [["N", 1.12, 1.47, -1.74], ["C", 0.49, -2.13, 1.46], ["N", -0.33, 2.57, 0.95], ["N", 0.43, -2.74, 0.34], ["N", 0.51, -1.42, 2.41], ["N", 2.61, 1.43, 0.9], ["N", -1.59, 2.28, -1.53], ["N", -2.44, -0.28, -2.01], ["Si", -1.76, 2.73, 0.15], ["Si", -0.02, 2.53, -2.26], ["C", -2.28, -1.48, -2.05], ["N", -2.99, 1.68, 0.88], ["Si", -0.14, 2.67, 2.57], ["Si", 2.62, 1.21, -2.33], ["N", -2.54, -0.38, 2.74], ["N", 3.16, -0.41, -2.14]], "-3": [["N", 0.8, 1.35, -1.94], ["C", 0.14, -2.26, 1.35], ["N", -0.65, 2.53, 0.82], ["N", 2.33, 1.3, 0.79], ["N", 0.15, -1.57, 2.31], ["N", 0.11, -2.85, 0.22], ["N", -1.89, 2.18, -1.67], ["Si", -2.06, 2.63, 0.02], ["Si", -0.32, 2.43, -2.41], ["N", -2.75, -0.39, -2.15], ["Si", -0.42, 2.56, 2.43], ["Si", 2.32, 1.11, -2.47], ["Si", 2.35, 1.17, 2.42], ["N", 0.83, 1.58, 3.18], ["N", -3.26, 1.55, 0.74], ["N", 2.84, -0.53, -2.3]]}}}, "notes": {"on all the methods": ["Charges from +3 to −3 were calculated, in a supercell of 84 atoms whose images lie 10.9 Å apart. There, at one mean-value k-point, away from Γ, VASP relaxed 141 defect structures with PBEsol, and then, with r²SCAN, the best at each charge that the defect held. A relaxation stops, often at its first step in the second functional, once it is predicted to gain under 4 meV more in the first or 8 meV in the second (16 after its first step), and that gain is counted. One that runs out of steps may have up to 50 meV left. The size correction (after Kumagai and Oba) uses a static permittivity of 5.0 to 8.9 by axis. Of the structures in PBEsol, 76 began from random distortions, at charges of +3, +2, +1, 0, −1, −2 and −3, and two of these came to no usable end. Where PBEsol left other forms near the best there, the lowest few were relaxed in r²SCAN too. Last, seven in PBEsol began from the best structure of a nearby charge. That stage, with its finds carried to nearby charges, lowered the first supercell's own state by 0.63 eV at +1. Since the first supercell's size can decide between close structures, two more of them, at charges of −1 and −2, were relaxed in r²SCAN in a larger one too. Of those, one gave no usable energy. No clearly lower state came of that.", "At a charge of +1 at least one starting structure didn't settle, or moved atoms too far out for this cell, and is left out.", "Only the nearest neighbours are listed, so longer bonds may be left out.", "Every value leaves out spin–orbit coupling, which in r²SCAN hardly changes the host's gap.", "The host was relaxed with its symmetry kept. On a coarser k-mesh that both codes took, VASP's gap with the supercell's PAW files differs from our DFT code's in HSE06 by +0.001 eV (+0.0%), and in DD-RSH-CAM by +0.026 eV (+0.4%).", "DD-RSH-CAM's share of exact exchange comes from the electronic permittivity in r²SCAN, and wasn't made self-consistent. Fitted to the screening in the random-phase approximation on r²SCAN's bands, its inverse range is 1.31 Å⁻¹.", "The search can still miss a lower structure. In 91 settled defects of a random sample, twelve further random starting structures at each charge that they held lowered the least energy at some Fermi level by over 0.1 eV in 11, in r²SCAN's first supercell. The median of those falls was 0.4 eV (17% of the gap), and the largest 1.9 eV. Counting unstable charges too, 27 of 424 states fell by over 0.1 eV. This record's values include no such further random structures.", "To scale any error here, 0.1 eV is 1.7% of this crystal's gap in HSE06. The tests and other runs of ours that the methods' notes cite mostly used earlier builds of the programs."], "on r²SCAN": ["At a charge of +1, HSE06's search found another spin lower, by up to 0.99 eV. That may not have been run or counted in r²SCAN, so its energy there may be too high, and a level wrong or missing.", "Aligned by the mean electrostatic potential, HSE06's valence-band top lies 0.61 eV below r²SCAN's, and its conduction-band bottom 0.23 eV above r²SCAN's, whose gap is 4.94 eV with the supercell's settings. Unless it is said below, a deep level stays put while those edges move, so its depth changes by that edge's shift.", "With r²SCAN, VASP also relaxed the states that are stable or nearly so in a larger supercell, of 168 atoms whose images lie 13.9 Å apart, and corrected them likewise. That changed their energies by +0.15 eV at +3, −0.13 eV at +2, −0.15 eV at +1, +0.04 eV at 0, +0.07 eV at −1, +0.11 eV at −2 and +0.17 eV at −3. The results include those changes, while the structures and the relaxation that follows a capture are the first cell's. Any other charge takes the change of the nearest one that was repeated. Counting from the valence-band top, the first cell alone gave (+3/+1) at 1.29 eV; (+1/−1) at 1.60 eV; (−1/−2) at 2.08 eV; (−2/−3) at 2.80 eV. A still larger cell might move (+3/+1), (+1/−1) and the formation energy by up to as much again, either way. For the charge +2 the larger cell seems to have fallen into a lower form. Relaxed again in r²SCAN from HSE06's structure, the first cell reaches a like one, 0.08 eV below its earlier state. So at that charge r²SCAN's structure, orbitals and any capture are that form's, as are any single points on it, while its energy is still the larger cell's.", "The level (+3/+1) takes more than one electron at once (negative U), and there the charge +2 lies 0.27 eV higher. The level (+1/−1) takes more than one electron at once (negative U), and there the charge 0 lies 0.17 eV higher.", "At a charge of −3, it has 5 N at 2.50 to 2.86 Å and 1 C at 2.64 Å, where Si had 4 N at 1.69 to 1.73 Å, and lies 1.4 Å off the site, and one N atom has moved 2.3 Å away from the defect's site. At a charge of −2, with one unpaired electron and 66% of the atoms' spin on one N, it has 4 N at 2.54 to 2.84 Å and 1 C at 2.63 Å, where Si had 4 N at 1.69 to 1.73 Å (of which 1 N is now 3.11 Å away), and lies 1.6 Å off the site, and one N atom has moved 2.3 Å away from the defect's site. At a charge of −1, with two unpaired electrons and 69% of the atoms' spin on three N, it has 7 N at 2.56 to 3.11 Å and 1 C at 2.66 Å, where Si had 4 N at 1.69 to 1.73 Å, and lies 1.7 Å off the site, and one N atom has moved 2.2 Å away from the defect's site. At a charge of +1, with two unpaired electrons and 62% of the atoms' spin on three N, it has 8 N at 2.72 to 3.30 Å, 3 C at 2.82 to 3.31 Å and 1 Si at 3.13 Å, where Si had 4 N at 1.69 to 1.73 Å, 1 C at 2.88 Å and 1 Si at 2.95 Å (of which 1 N is now 3.99 Å away), and lies 2.6 Å off the site, and one N atom has moved 1.6 Å off its site, and two N have formed a bond of 1.34 Å. At a charge of +3, it has 8 N at 2.68 to 3.21 Å and 3 C at 2.72 to 3.07 Å, where Si had 4 N at 1.69 to 1.73 Å (of which 4 N are now 4.04 to 4.76 Å away), and lies 3.9 Å off the site, and 2 N atoms have moved 1.6 to 1.7 Å off their sites, and two N have formed a bond of 1.32 Å.", "By these energies the crystal can't form from N₂ at 1000 K and 1 bar (−1.03 eV for N), so, of the growths that its competing phases allow, the one that needs the least of that gas is taken, whether or not it is the best. These energies put the crystal 82 meV per atom above its competing phases of other formulas, so it is taken as level with them, which narrows the chemical potentials' range or fixes them.", "At a charge of −2 the defect can capture an electron from the conduction-band bottom, which frees 2.90 eV. The atoms then move, by 2.5 amu^½ Å in mass-weighted distance, and give 0.96 eV to phonons, so the emission peaks at 1.94 eV. Of that relaxation, 0.34 eV is the correction for the cell's size, mostly for the ions' polarisation beyond it. The motion and its forces are only those within the cell. By the forces that set off that motion, the phonons' mean energy is 100 meV, and so the Huang–Rhys factor is 9.6. That makes the band 0.73 eV wide at half its height in the cold, and 0.75 eV at 300 K. The two states' parabolas cross 0.98 eV up, which is the classical barrier to capture without light. Any error in HSE06's gap passes into these energies. Stiff modes rule the phonons' mean energy, so the Huang–Rhys factor is a lower bound. The electron is taken from its band's edge, though by this method it first traps itself in this crystal, by 1.38 eV, which would lower the zero-phonon line by as much. In our tests of an earlier version of this method in GaN, emission peaks were 0.15 to 0.9 eV too low, or 4 to 26% of its gap.", "With the Fermi level less than 1.32 eV below the conduction-band bottom its energy is below zero, so it would form until it had pushed the Fermi level back. No growth is in equilibrium with so unstable a crystal. ", "The supercell's shape and volume were held, and the strain around this K reaches its images, so the formation energies may be too high or too low.", "The size correction reaches 2.3 eV in the first supercell, so the energy at a charge of +3 and −3 is less sure. HSE06 often makes so wide a gap too narrow, by a few tenths of an eV or, in the widest, by over 2 eV, so levels may lie further from one edge or both than is given, and one just inside the true gap may be missed. The edges' error also passes into the formation energies of charged states, and of those with a shallow or localised carrier.", "The chemical potentials rest on energies at 0 K in r²SCAN, by our DFT code, of the elements, the host and any competing phases, each relaxed within its symmetry and searched for lower magnetic states in small cells. Those phases were picked from lists of known and predicted crystals by earlier calculations and learned potentials' estimates, so one may have been missed. Unmeasured cells that seem to be only the host with a little of the guest weren't counted.", "At a charge of +1 and +3 it has moved so far that it is really an interstitial beside a vacancy.", "This K has no valence electron left to give once the defect's charge is −3, so at +3 the further holes are on the host's atoms."], "on HSE06": ["Our DFT code then relaxed the perfect cell and ten of the defect's structures in HSE06, on the same lattice. The perfect cell's atoms moved by up to 0.01 Å, which gained 0.07 eV, and the defect's structures were given the same moves beforehand. The valence-band top and the gap of 5.78 eV are HSE06's by our DFT code for the crystal's own cell, whose atoms were relaxed likewise, but on a k-mesh and with its symmetry kept. That widened the gap by 0.01 eV.", "At each structure's end our DFT code searched for a lower electronic state, with the net spin free. The atoms were held in that search, so it can miss a state that is lower only once they have moved. At a charge of +1 the state that counts is that search's, with opposed moments and no net spin, and lies 0.99 eV below the state with no net spin from which the search began, which is part of its gain on relaxing.", "At a charge of +1 the defect was also relaxed from the structure and spin that it has in DD-RSH-CAM, which gave no clearly lower state that it holds tightly. At a charge of 0 the defect was also relaxed from the structure and spin that it has in DD-RSH-CAM, which gave no clearly lower state that it holds tightly.", "With r²SCAN, VASP also relaxed the states that are stable or nearly so in a larger supercell, of 168 atoms whose images lie 13.9 Å apart, and corrected them likewise. That changed their energies by +0.15 eV at +3, −0.13 eV at +2, −0.15 eV at +1, +0.04 eV at 0, +0.07 eV at −1, +0.11 eV at −2 and +0.17 eV at −3. HSE06 wasn't run in that cell, and its energies at those charges are given the same changes. A still larger cell might move a level by up to as much again, either way. Any other charge takes the change of the nearest one that was repeated. An exception is a charge of +2, where HSE06's energy is changed by −0.05 eV instead. There the larger cell seems to have fallen into a lower form that HSE06's cell already has, and whose gain would otherwise count twice. Relaxed in r²SCAN from HSE06's structure, and corrected likewise, the first cell too ends below its earlier energy, by at least the part that is left out.", "As the Fermi level rises through the gap, the defect's charge goes from +3 to +1, then −1, then −2, then −3. (+3/+1) lies 1.29 eV above the valence-band top and 4.49 eV below the conduction-band bottom. It takes more than one electron at once (negative U), and there the charge +2 lies 0.16 eV higher. (+1/−1) lies 1.77 eV above the valence-band top and 4.01 eV below the conduction-band bottom. It takes more than one electron at once (negative U), and there the charge 0 lies 0.37 eV higher. (−1/−2) lies 1.95 eV above the valence-band top and 3.83 eV below the conduction-band bottom. (−2/−3) lies 2.73 eV above the valence-band top and 3.05 eV below the conduction-band bottom.", "Counting from the valence-band top, the study from r²SCAN's energies, in HSE06's gap of 5.77 eV on r²SCAN's structure, has (+3/+1) at 1.14 eV; (+1/−1) at 1.71 eV; (−1/−2) at 2.11 eV; (−2/−3) at 2.87 eV.", "At a charge of −3, it has 5 N at 2.50 to 2.88 Å and 1 C at 2.63 Å, where Si had 4 N at 1.69 to 1.73 Å, and lies 1.3 Å off the site, and one N atom has moved 2.3 Å away from the defect's site. At a charge of −2, with one unpaired electron and 69% of the atoms' spin on one N, it has 4 N at 2.53 to 2.83 Å and 1 C at 2.63 Å, where Si had 4 N at 1.69 to 1.73 Å (of which 1 N is now 3.12 Å away), and lies 1.6 Å off the site, and one N atom has moved 2.3 Å away from the defect's site. At a charge of −1, with two unpaired electrons and 67% of the atoms' spin on two N, it has 2 C at 2.62 to 3.31 Å, 7 N at 2.62 to 3.20 Å and 3 Si at 3.38 to 3.54 Å, where Si had 4 N at 1.69 to 1.73 Å and 3 Si at 2.95 to 3.04 Å, and lies 1.7 Å off the site, and one N atom has moved 2.2 Å away from the defect's site. At a charge of +1, it has 7 N at 2.71 to 3.26 Å, 4 C at 2.85 to 3.22 Å and 1 Si at 3.25 Å, where Si had 4 N at 1.69 to 1.73 Å, 1 C at 2.87 Å and 1 Si at 2.95 Å (of which 3 N are now 3.54 to 4.32 Å away), and lies 3.0 Å off the site, and one N atom has moved 1.5 Å off its site, and two N have formed a bond of 1.38 Å. At a charge of +3, it has 8 N at 2.68 to 3.21 Å and 4 C at 2.71 to 3.24 Å, where Si had 4 N at 1.69 to 1.73 Å and 1 C at 2.87 Å (of which 4 N are now 3.99 to 4.72 Å away), and lies 3.9 Å off the site, and 2 N atoms have moved 1.6 to 1.8 Å off their sites, and two N have formed a bond of 1.30 Å.", "The defect's own relaxation in HSE06 gained 0.04 eV at +3, 0.14 eV at +2, 1.05 eV at +1, 0.06 eV at 0, 0.14 eV at −1, 0.04 eV at −2 and 0.02 eV at −3.", "At a charge of −2 the defect can capture an electron from the conduction-band bottom, which frees 3.05 eV. The atoms then move, by 2.8 amu^½ Å in mass-weighted distance, and give 1.09 eV to phonons, so the emission peaks at 1.96 eV. Of that relaxation, 0.33 eV is the correction for the cell's size, mostly for the ions' polarisation beyond it. The motion and its forces are only those within the cell. By the forces that set off that motion, the phonons' mean energy is 101 meV, and so the Huang–Rhys factor is 11. That makes the band 0.78 eV wide at half its height in the cold, and 0.80 eV at 300 K. The two states' parabolas cross 0.88 eV up, which is the classical barrier to capture without light. Any error in HSE06's gap passes into these energies. Stiff modes rule the phonons' mean energy, so the Huang–Rhys factor is a lower bound. This hybrid's light, as it's calculated here, wasn't checked against measurement.", "HSE06 often makes so wide a gap too narrow, by a few tenths of an eV or, in the widest, by over 2 eV, so levels may lie further from one edge or both than is given, and one just inside the true gap may be missed.", "The search can miss holes that are trapped on separate anions, and the hybrid was given a further start for them only where its notes say so, on one choice of atoms. So a state with several holes may lie lower than any here, by some tenths of an eV or more, which would move or add levels on the valence band's side.", "At a charge of +1 and +3 it has moved so far that it is really an interstitial beside a vacancy.", "This K has no valence electron left to give once the defect's charge is −3, so at +1 and +3 the further holes are on the host's atoms."], "on DD-RSH-CAM": ["Our DFT code then relaxed the perfect cell and ten of the defect's structures in DD-RSH-CAM, on the same lattice. The perfect cell's atoms moved by up to 0.05 Å, which gained 0.36 eV, and the defect's structures were given the same moves beforehand. The valence-band top and the gap of 7.46 eV are DD-RSH-CAM's by our DFT code for the crystal's own cell, whose atoms were relaxed likewise, but on a k-mesh and with its symmetry kept. That widened the gap by 0.04 eV. DD-RSH-CAM's share of exact exchange falls from 100% at short range to 30% at long range, which is the inverse of the crystal's electronic permittivity, and is half way between at 0.4 Å.", "At each structure's end our DFT code searched for a lower electronic state, with the net spin free. The atoms were held in that search, so it can miss a state that is lower only once they have moved. For the states that count it found none more than 0.03 eV lower.", "At a charge of +1 the defect was also relaxed from the structure and spin that it has in HSE06, which gave the state that counts, whose gain on relaxing is from there. At a charge of 0 the defect was also relaxed from the structure and spin that it has in HSE06, which gave no clearly lower state that it holds tightly.", "With r²SCAN, VASP also relaxed the states that are stable or nearly so in a larger supercell, of 168 atoms whose images lie 13.9 Å apart, and corrected them likewise. That changed their energies by +0.15 eV at +3, −0.13 eV at +2, −0.15 eV at +1, +0.04 eV at 0, +0.07 eV at −1, +0.11 eV at −2 and +0.17 eV at −3. DD-RSH-CAM wasn't run in that cell, and its energies at those charges are given the same changes. A still larger cell might move a level by up to as much again, either way. Any other charge takes the change of the nearest one that was repeated. An exception is a charge of +2, where DD-RSH-CAM's energy is changed by −0.06 eV instead. There the larger cell seems to have fallen into a lower form that DD-RSH-CAM's cell already has, and whose gain would otherwise count twice. Relaxed in r²SCAN from DD-RSH-CAM's structure, and corrected likewise, the first cell too ends below its earlier energy, by at least the part that is left out.", "As the Fermi level rises through the gap, the defect's charge goes from +3 to +1, then 0, then −1, then −2, then −3. (+3/+1) lies 1.91 eV above the valence-band top and 5.55 eV below the conduction-band bottom. It takes more than one electron at once (negative U), and there the charge +2 lies 0.25 eV higher. (+1/0) lies 2.37 eV above the valence-band top and 5.08 eV below the conduction-band bottom. (0/−1) lies 2.44 eV above the valence-band top and 5.02 eV below the conduction-band bottom. (−1/−2) lies 3.02 eV above the valence-band top and 4.43 eV below the conduction-band bottom. (−2/−3) lies 3.81 eV above the valence-band top and 3.65 eV below the conduction-band bottom.", "Counting from the valence-band top, the study from r²SCAN's energies, in HSE06's gap of 5.8 eV, has (+3/+1) at 1.14 eV; (+1/−1) at 1.71 eV; (−1/−2) at 2.11 eV; (−2/−3) at 2.87 eV. That puts (+3/+1) 4.64 eV, (+1/−1) 4.06 eV, (−1/−2) 3.66 eV and (−2/−3) 2.90 eV below HSE06's conduction-band bottom.", "At a charge of −3, it has 5 N at 2.49 to 2.94 Å and 1 C at 2.66 Å, where Si had 4 N at 1.69 to 1.73 Å, and lies 1.3 Å off the site, and one N atom has moved 2.3 Å away from the defect's site. At a charge of −2, with one unpaired electron and 75% of the atoms' spin on one N, it has 4 N at 2.52 to 2.83 Å and 1 C at 2.63 Å, where Si had 4 N at 1.69 to 1.73 Å (of which 1 N is now 3.09 Å away), and lies 1.5 Å off the site, and one N atom has moved 2.2 Å away from the defect's site. At a charge of −1, with two unpaired electrons and 75% of the atoms' spin on two N, it has 2 C at 2.62 to 3.35 Å, 5 N at 2.64 to 3.13 Å and 2 Si at 3.33 to 3.51 Å, where Si had 4 N at 1.69 to 1.73 Å and 2 Si at 2.96 to 3.04 Å (of which 1 N is now 3.21 Å away), and lies 1.7 Å off the site, and one N atom has moved 2.2 Å away from the defect's site. At a charge of 0, with three unpaired electrons and 79% of the atoms' spin on four N, it has 6 N at 2.58 to 3.14 Å and 1 C at 2.73 Å, where Si had 5 N at 1.69 to 3.20 Å and 1 C at 2.87 Å (of which 1 N is now 3.16 Å away), and lies 1.6 Å off the site, and one N atom has moved 2.2 Å away from the defect's site. At a charge of +1, it has 7 N at 2.73 to 3.32 Å, 4 C at 2.81 to 3.15 Å and 1 Si at 3.28 Å, where Si had 4 N at 1.69 to 1.73 Å, 1 C at 2.87 Å and 1 Si at 2.95 Å (of which 3 N are now 3.62 to 4.37 Å away), and lies 3.0 Å off the site, and one N atom has moved 1.5 Å off its site, and two N have formed a bond of 1.38 Å.", "The defect's own relaxation in DD-RSH-CAM gained 0.31 eV at +3, 0.39 eV at +2, 0.08 eV at +1, 0.33 eV at 0, 0.41 eV at −1, 0.19 eV at −2 and 0.15 eV at −3.", "At a charge of −3 the defect can capture a hole from the valence-band top, which frees 3.81 eV. The atoms then move, by 2.7 amu^½ Å in mass-weighted distance, and give 1.03 eV to phonons, so the emission peaks at 2.79 eV. Of that relaxation, 0.20 eV is the correction for the cell's size, mostly for the ions' polarisation beyond it. The motion and its forces are only those within the cell. By the forces that set off that motion, the phonons' mean energy is 107 meV. That makes the band 0.78 eV wide at half its height in the cold, and 0.79 eV at 300 K. The two states' parabolas cross 1.9 eV up, which is the classical barrier to capture without light. Any error in DD-RSH-CAM's gap passes into these energies. Stiff modes rule the phonons' mean energy, and far softer ones the atoms' motion, so that Huang–Rhys factor can't be trusted. This hybrid's light, as it's calculated here, wasn't checked against measurement.", "The charge 0 is stable by only 0.03 eV, which is within this method's error, so it may not be stable at all.", "The search can miss holes that are trapped on separate anions, and the hybrid was given a further start for them only where its notes say so, on one choice of atoms. So a state with several holes may lie lower than any here, by some tenths of an eV or more, which would move or add levels on the valence band's side.", "At a charge of +1 it has moved so far that it is really an interstitial beside a vacancy.", "This K has no valence electron left to give once the defect's charge is −3, so at +1 the further holes are on the host's atoms."]}, "run_times": ["HSE06 single point, with a search for lower states, in our DFT code, 2 runs (84 atoms): 84 to 262 s each on 8 vCPUs (AMD EPYC).", "HSE06 relaxation, with a search for lower states, in our DFT code, 11 runs (84 atoms): 236 to 1,751 s each on 8 vCPUs (AMD EPYC, Intel Xeon).", "HSE06 band edges of the host in our DFT code (14 atoms): 15 s on 16 vCPUs (AMD EPYC).", "HSE06 relaxation of the host's own cell in our DFT code (14 atoms): 46 s on 8 vCPUs (Intel Xeon).", "HSE06 band edges of the host in our DFT code (14 atoms): 40 s on 8 vCPUs (AMD EPYC).", "DD-RSH-CAM single point, with a search for lower states, in our DFT code, 2 runs (84 atoms): 283 to 652 s each on 8 vCPUs (AMD EPYC, Intel Xeon).", "DD-RSH-CAM relaxation, with a search for lower states, in our DFT code, 12 runs (84 atoms): 471 to 8,672 s each on 8 vCPUs (AMD EPYC, Intel Xeon).", "DD-RSH-CAM band edges of the host in our DFT code (14 atoms): 22 s on 16 vCPUs (AMD EPYC).", "DD-RSH-CAM relaxation of the host's own cell in our DFT code (14 atoms): 86 s on 8 vCPUs (AMD EPYC).", "DD-RSH-CAM band edges of the host in our DFT code (14 atoms): 120 s on 8 vCPUs (Intel Xeon).", "HSE06 single point of a reference in our DFT code, 2 runs (1 to 2 atoms): 13 to 30 s each on 8 vCPUs (AMD EPYC).", "r²SCAN single point, with a search for lower states, in our DFT code, 6 runs (84 atoms): 35 to 152 s each on 8 vCPUs (AMD EPYC, Intel Xeon).", "r²SCAN single point of a reference in our DFT code, 2 runs (1 to 2 atoms): 3 to 5 s each on 8 vCPUs (AMD EPYC).", "G₀W₀ of the host in our DFT code (14 atoms): 20 s on 16 vCPUs (Intel Xeon).", "G₀W₀ of a doped supercell in our DFT code (84 atoms): 58 s on 16 vCPUs (Intel Xeon)."]}